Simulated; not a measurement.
{"formula": "Cu2HgSiTe4", "space_group": "I-42m", "property": "spin–orbit splittings at the band edges", "method": {"name": "r²SCAN with spin–orbit coupling", "program": "dft", "known_error": "In our tests on 11 semiconductors with no atom heavier than tellurium, r²SCAN's split-off energies were typically 5% under the measured ones (in Carrier and Wei, arXiv:cond-mat/0403409), while its gaps are usually too narrow, and its spin splittings have had only one test against measurement (Sakano et al., arXiv:1205.3005)."}, "notes": ["The bands, and so the gap, were made self-consistent with spin–orbit coupling, with no atom moved.", "Coordinates of k are in the reciprocal axes of the conventional cell.", "The remaining notes are on the crystal's structure and ground state.", "The ground state's two gaps alone don't show whether spin–orbit coupling has inverted the bands.", "r²SCAN+rVV10 puts Cu's and Ag's filled d levels too high, so such a compound's gap is typically 0.6 to 1.1 eV too narrow, and can close.", "With spin–orbit coupling a gap in r²SCAN+rVV10 is usually too narrow, unless the bands are inverted, so it needn't be nearer the real one than the gap without."], "caution": "Some of these results are doubtful; see the notes after them.", "structure": {"cell": {"a": 6.117, "c": 11.78}, "sites": [["Cu", "4d", 0, 0.5, 0.25], ["Hg", "2a", 0, 0, 0], ["Si", "2b", 0, 0, 0.5], ["Te", "8i", 0.2295, 0.2295, 0.3646]], "relaxed_in": "r²SCAN+rVV10", "starting_structure": "a calculated one from the Materials Project"}, "values": {"r²SCAN_gap_without_the_coupling_eV": 0.31, "r²SCAN_gap_with_the_coupling_eV": 0.15, "valence_top_at": "near k = (0.01, 0, 0)", "conduction_bottom_at": "near k = (0.51, 0.49, 0)", "valence_split_off_energy_eV": 0.52, "valence_spin_splitting_meV": 2, "valence_spin_splitting_coefficient_α_eV_Å": 0.19, "conduction_spin_splitting_meV": 36, "conduction_spin_splitting_coefficient_α_eV_Å": 0.97}, "ground_state": {"method": "r²SCAN+rVV10", "program": "dft", "energy_above_hull_meV_per_atom": 0, "magnetic_order": "none"}, "notes_on_the_results": {"notes": ["In so narrow a gap the coupling may have inverted the bands, which this calculation doesn't check.", "r²SCAN's gap with the coupling, 0.15 eV, is well under HSE06's with spin–orbit coupling, 0.62, which can make the spin splittings many times too large.", "Without the coupling, the valence edge at Γ has three levels within 20 meV. With it, the second pair of levels there lies 8.6 meV lower than the first, and the third 520 meV lower. That fits one threefold level which the crystal field has split, with a split-off energy of 516 meV, though the levels' orbitals weren't examined.", "Without the coupling, the conduction edge isn't a threefold level that lies clear of the other bands, so it gets no split-off energy.", "Spins at the valence edge: the band's two branches lie 2.4 meV apart. The edge lies 0.005 Å⁻¹ from Γ, where time reversal makes them meet, and under 1 meV higher than the band there. Near Γ they part by 2αk, with a linear coefficient α of 0.19 eV Å across [0 0 1] and next to nothing along it. The spins turn the opposite way to k as k goes round the point, in Dresselhaus's pattern. Their component along any one axis makes up at most 50% of their squared length, with each direction of k weighted by its splitting squared.", "Spins at the conduction edge: the band's two branches lie 36 meV apart. The edge lies 0.019 Å⁻¹ from the zone-boundary point k = (0.5, 0.5, 0), where time reversal makes them meet, and 8.4 meV lower than the band there. Near that point they part by 2αk, with a linear coefficient α of 0.97 eV Å along [1 −1 0], 0.52 along [1 1 0], and next to nothing at right angles to both. The spins circle round the point at right angles to k, in Rashba's pattern. Their component along any one axis makes up at most 79% of their squared length, with each direction of k weighted by its splitting squared. The points that are equivalent to it, or nearly, have other axes, and over them all the share is 50%."]}, "run_times": {"this_property": ["r²SCAN single point, 2 runs (8 atoms): 4 s (75 k-points) and 18 s (200 k-points) on 4 vCPUs (AMD EPYC).", "r²SCAN single point with band energies, 3 runs (8 atoms, 5×5×5 k-mesh): from 13 s (bands at 3 k-points) to 21 s (bands at 7 k-points) on 4 vCPUs, summing to 51 s.", "r²SCAN+SOC single point with band energies (8 atoms, 75 k-points, with a search for the band edges): 2.6 min on 16 vCPUs (AMD EPYC).", "Together these used 46 vCPU-minutes."]}}